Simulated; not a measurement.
{"material": "amorphous SiO₂/largely crystalline HfO₂ with an oxide layer of 75% Nb and 25% B", "family": "dipole layers between amorphous silica and largely crystalline hafnia", "design": {"dopant": "Nb", "codopant": "B", "share": 25}, "added_cations_1e14_per_cm2": {"B": 1.81, "Nb": 5.44}, "method": "Learned potentials made this structure. NEP89 quenched the two films, and PET-MAD relaxed them, and then, with every mass set to 25 u, melted the middle of the stack at 5000 K, held it at 3200 K for 4.5 ps, cooled it to 1400 K in 9 ps and then to 100 K, and relaxed it. r²SCAN at 500 eV (PAW, Γ point, dipole correction) then relaxed it for up to 12 steps, towards 0.12 eV/Å. Atoms tagged 0 stayed where the potentials put them, and those tagged 2 moved as one body. The undoped stacks' and crystalline oxides' values were calculated beforehand in the DFT code, with the same PAW files. A threshold shift is the vacuum step of a blank, which is the same stack with a layer of HfO₂, less this stack's.", "check_against_measurements": "This method missed its check: for six elements, differences between mean shifts were 0.32 V off, where 0.25 was allowed and predicting no change gives 0.44. That supports a large change's direction, and not its size. The other quantities are unchecked. No measured shift was compared for B. No measured shift was compared for Nb.", "limits": "There is no silicon channel, gate metal or fixed charge, and the layer was put at the interface by hand. The potentials have no explicit long-range electrostatics. PET-MAD's energies favour large dipoles more than r²SCAN's do, so it probably exaggerates differences between layers. The slab's free faces can set its gap. The melt's height is fixed by an assumed volume for each oxide, which the added thickness mostly repeats.", "note": "This is one small glass. Its step scatters from glass to glass by 0.6 to 1.2 V, depending on the layer, so only the mean of many is a prediction. A state's shares are as the DFT code divides it among the atoms, and another division would give other shares.", "zero_of_the_shifts": "The blank only adds HfO₂ to HfO₂, which should shift nothing, yet its vacuum step lies 0.26 ± 0.05 V from that of the stack with no layer, for an unknown cause. So the zero of these shifts is unsure by about that much, and those from the blank were mostly more negative than the measured ones. This layer's mean shift is negative from the blank and positive from the stack with no layer, so the calculation doesn't show which way it moves a threshold.", "threshold_shift_of_all_cells_V": {"mean": -0.247, "standard_error": 0.063, "cells": 122, "mean_from_the_stack_with_no_layer": 0.011}, "r2SCAN": {"vacuum_step_hafnia_less_silica_eV": 0.037, "slab_gap_eV": 2.737, "highest_filled_state_shares": {"O": 0.95, "Si": 0.0, "Hf": 0.05, "B": 0.0, "Nb": 0.0}, "lowest_empty_state_shares": {"O": 0.3, "Si": 0.0, "Hf": 0.05, "B": 0.0, "Nb": 0.64}, "threshold_shift_V": -1.681, "largest_force_left_eV_per_angstrom": 0.069, "dopants": {"B": {"effective_coordination_number": 2.96, "oxygen_bond_angstrom": 1.373, "share_of_its_oxygens_on_Si": 0.0, "share_of_its_oxygens_on_Hf": 0.5}, "Nb": {"effective_coordination_number": 4.73, "oxygen_bond_angstrom": 1.914, "share_of_its_oxygens_on_Si": 0.12, "share_of_its_oxygens_on_Hf": 0.69}}, "Si_O_Si_bridges": 46, "oxygens_on_one_Si": 4, "O_O_bonds": 0}, "structure_from_the_learned_potentials": {"cell_angstrom": [10.5, 10.5, 30.0], "elements": "O O O O O O Si Si Si O O O Si O Si Si Si Si O O O O O Si O O O Si O O Si O O O Si O O O Si O O Si O O O O O Si Si O Si O O O O O Si O O Si O Si O Si Si Si O O Si O O O O Hf Hf O Hf Hf O O Hf O O O Hf O O O O O O O Hf O Hf O O O O O Hf Hf O O O Hf Hf Hf O Hf O Hf O O O Hf O Hf O O O O O Hf O O O O O Hf O O Hf O Hf O O O Hf O O Hf Hf O O O B O O O Nb O O O O O Nb O O Nb O B O O O O O Nb Nb Nb", "tags": "11001100000011010001100001110101101101101100000100001011100001010101011112222112122221212122212121222122211211112112121221211112221211111111221211111111111111111111111111", "positions_angstrom": [[0.601, 5.767, 12.267], [2.66, 5.09, 13.692], [2.245, 6.961, 6.18], [9.739, 0.756, 5.394], [10.383, 1.309, 10.7], [6.285, 10.194, 10.694], [4.377, 3.445, 6.962], [8.325, 4.834, 6.742], [2.793, 5.748, 7.109], [3.972, 4.904, 6.329], [1.731, 2.239, 9.032], [9.006, 8.667, 5.721], [3.427, 0.896, 11.459], [8.884, 9.728, 14.883], [6.05, 4.673, 8.97], [7.453, 0.361, 11.565], [5.438, 9.182, 6.798], [8.047, 7.608, 6.518], [8.058, 1.578, 7.164], [2.23, 1.972, 11.526], [3.878, 8.012, 10.517], [2.16, 9.079, 7.931], [0.265, 2.458, 6.97], [9.608, 6.411, 8.753], [4.755, 3.789, 8.522], [6.994, 4.032, 10.104], [3.045, 5.614, 11.011], [10.301, 10.293, 11.238], [3.973, 8.956, 6.123], [8.838, 4.19, 12.008], [6.451, 1.424, 7.042], [7.841, 1.836, 11.028], [2.54, 7.514, 12.73], [10.213, 9.863, 7.601], [10.083, 4.961, 11.318], [0.491, 3.853, 10.579], [1.187, 9.284, 5.523], [5.449, 5.987, 9.723], [5.841, 1.861, 13.25], [9.506, 5.06, 7.855], [9.438, 6.034, 10.295], [2.213, 5.957, 12.397], [5.422, 9.258, 8.441], [1.712, 4.614, 7.58], [3.032, 2.526, 6.848], [6.487, 8.022, 6.392], [5.645, 2.652, 6.33], [3.92, 6.503, 9.921], [9.346, 2.083, 6.304], [3.34, 6.514, 8.421], [2.411, 8.58, 6.395], [6.914, 4.845, 7.589], [6.899, 0.63, 13.091], [8.411, 7.38, 8.127], [0.531, 9.38, 10.117], [8.739, 9.9, 11.45], [1.069, 2.365, 10.475], [0.404, 7.352, 8.524], [8.251, 6.157, 5.805], [1.647, 2.975, 7.603], [6.047, 0.08, 6.238], [3.613, 8.515, 12.038], [5.942, 1.275, 8.575], [7.554, 3.368, 11.449], [10.173, 9.781, 5.98], [5.359, 0.036, 9.42], [8.738, 3.546, 5.82], [3.915, 0.523, 9.964], [0.667, 8.96, 8.545], [6.499, 3.269, 12.695], [2.995, 9.994, 12.128], [4.593, 1.557, 12.317], [2.079, 4.021, 20.914], [2.114, 4.319, 23.074], [9.111, 4.313, 23.08], [0.362, 0.178, 22.782], [0.367, 6.903, 24.175], [9.069, 5.281, 19.25], [5.807, 9.354, 20.794], [7.365, 5.428, 22.795], [5.795, 5.302, 19.367], [7.365, 0.179, 22.789], [5.616, 5.759, 24.606], [0.346, 2.9, 22.591], [3.863, 1.65, 24.175], [7.14, 1.19, 18.968], [2.112, 0.51, 24.592], [3.866, 4.203, 19.091], [5.61, 2.947, 24.56], [1.808, 9.411, 20.853], [2.122, 8.203, 24.538], [3.881, 8.152, 22.587], [0.358, 1.651, 24.174], [7.744, 3.621, 15.248], [3.872, 6.905, 24.175], [0.412, 10.226, 12.746], [9.117, 8.2, 24.552], [0.939, 1.634, 18.553], [2.118, 5.763, 24.598], [2.105, 2.949, 24.541], [5.617, 9.564, 23.071], [0.34, 7.953, 20.472], [9.113, 0.505, 24.6], [3.866, 0.179, 22.78], [5.622, 8.201, 24.55], [7.351, 2.591, 20.548], [7.419, 7.812, 20.461], [5.616, 4.314, 23.083], [5.901, 5.632, 13.955], [3.857, 2.664, 20.51], [1.398, 3.828, 16.253], [0.697, 7.796, 17.009], [5.608, 0.504, 24.598], [3.898, 0.851, 19.073], [1.093, 9.434, 15.646], [7.361, 1.651, 24.182], [5.561, 1.48, 20.772], [9.112, 9.564, 23.073], [0.102, 9.392, 18.776], [9.12, 5.757, 24.604], [3.871, 2.9, 22.594], [9.224, 0.961, 17.461], [3.869, 5.427, 22.79], [2.017, 0.057, 19.282], [4.174, 4.636, 15.894], [5.608, 3.926, 20.96], [4.674, 6.789, 18.508], [9.104, 2.948, 24.558], [7.359, 2.898, 22.597], [2.115, 9.569, 23.067], [0.404, 4.066, 18.909], [0.363, 5.425, 22.789], [2.083, 5.31, 19.195], [9.279, 8.052, 16.519], [0.455, 2.705, 20.497], [9.098, 9.32, 20.886], [9.178, 6.707, 20.742], [1.921, 6.708, 20.463], [10.429, 2.605, 17.089], [7.387, 3.98, 19.188], [0.361, 8.15, 22.589], [7.369, 6.905, 24.182], [5.674, 7.526, 14.356], [7.371, 8.149, 22.592], [9.236, 1.464, 20.298], [5.031, 8.485, 12.813], [8.466, 8.601, 15.614], [7.239, 8.123, 15.288], [6.608, 4.734, 16.851], [2.44, 6.334, 17.352], [0.065, 10.467, 14.61], [5.363, 2.305, 14.719], [7.505, 6.478, 18.829], [2.398, 8.902, 17.934], [0.961, 6.58, 15.394], [4.155, 7.616, 15.579], [5.799, 4.162, 15.109], [5.943, 6.553, 20.829], [9.192, 3.973, 20.924], [2.283, 5.265, 15.602], [0.123, 6.647, 18.597], [7.844, 4.179, 16.481], [7.487, 9.277, 18.869], [9.008, 4.155, 17.207], [5.1, 9.481, 17.765], [2.107, 1.52, 20.771], [0.148, 1.686, 15.27], [5.698, 0.022, 19.373], [4.011, 8.03, 17.42], [8.946, 10.478, 19.03]]}, "structure_after_r2SCAN": {"cell_angstrom": [10.5, 10.5, 30.0], "elements": "O O O O O O Si Si Si O O O Si O Si Si Si Si O O O O O Si O O O Si O O Si O O O Si O O O Si O O Si O O O O O Si Si O Si O O O O O Si O O Si O Si O Si Si Si O O Si O O O O Hf Hf O Hf Hf O O Hf O O O Hf O O O O O O O Hf O Hf O O O O O Hf Hf O O O Hf Hf Hf O Hf O Hf O O O Hf O Hf O O O O O Hf O O O O O Hf O O Hf O Hf O O O Hf O O Hf Hf O O O B O O O Nb O O O O O Nb O O Nb O B O O O O O Nb Nb Nb", "tags": "11001100000011010001100001110101101101101100000100001011100001010101011112222112122221212122212121222122211211112112121221211112221211111111221211111111111111111111111111", "positions_angstrom": [[0.682, 5.767, 12.3], [2.825, 4.977, 13.633], [2.245, 6.961, 6.18], [9.739, 0.756, 5.394], [10.443, 1.302, 10.752], [6.387, 10.181, 10.658], [4.377, 3.445, 6.962], [8.325, 4.834, 6.742], [2.793, 5.748, 7.109], [3.972, 4.904, 6.329], [1.731, 2.239, 9.032], [9.006, 8.667, 5.721], [3.53, 0.861, 11.534], [9.262, 9.703, 14.972], [6.05, 4.673, 8.97], [7.538, 0.351, 11.552], [5.438, 9.182, 6.798], [8.047, 7.608, 6.518], [8.058, 1.578, 7.164], [2.301, 1.901, 11.543], [3.934, 8.011, 10.545], [2.16, 9.079, 7.931], [0.265, 2.458, 6.97], [9.608, 6.411, 8.753], [4.755, 3.789, 8.522], [6.99, 4.025, 10.113], [3.075, 5.61, 10.991], [10.389, 10.274, 11.273], [3.973, 8.956, 6.123], [8.902, 4.19, 11.979], [6.451, 1.424, 7.042], [7.9, 1.833, 11.01], [2.666, 7.468, 12.781], [10.213, 9.863, 7.601], [10.174, 4.959, 11.336], [0.595, 3.839, 10.637], [1.187, 9.284, 5.523], [5.468, 5.999, 9.7], [5.948, 1.83, 13.28], [9.506, 5.06, 7.855], [9.517, 6.02, 10.297], [2.308, 5.92, 12.427], [5.422, 9.258, 8.441], [1.712, 4.614, 7.58], [3.032, 2.526, 6.848], [6.487, 8.022, 6.392], [5.645, 2.652, 6.33], [3.939, 6.514, 9.919], [9.346, 2.083, 6.304], [3.34, 6.514, 8.421], [2.411, 8.58, 6.395], [6.914, 4.845, 7.589], [6.97, 0.582, 13.07], [8.411, 7.38, 8.127], [0.575, 9.384, 10.106], [8.825, 9.893, 11.477], [1.14, 2.34, 10.51], [0.404, 7.352, 8.524], [8.251, 6.157, 5.805], [1.647, 2.975, 7.603], [6.047, 0.08, 6.238], [3.776, 8.443, 12.111], [5.942, 1.275, 8.575], [7.616, 3.366, 11.439], [10.173, 9.781, 5.98], [5.402, 0.024, 9.433], [8.738, 3.546, 5.82], [3.976, 0.491, 10.025], [0.667, 8.96, 8.545], [6.617, 3.24, 12.732], [3.234, 9.956, 12.269], [4.671, 1.614, 12.356], [2.592, 3.715, 20.938], [2.629, 3.977, 23.131], [9.626, 3.97, 23.137], [0.877, -0.165, 22.84], [0.882, 6.56, 24.233], [9.56, 5.01, 19.31], [6.308, 9.028, 20.871], [7.88, 5.086, 22.853], [6.282, 4.99, 19.417], [7.88, -0.163, 22.846], [6.131, 5.416, 24.664], [0.861, 2.557, 22.649], [4.378, 1.307, 24.232], [7.639, 0.905, 19.03], [2.627, 0.167, 24.65], [4.378, 3.837, 19.124], [6.126, 2.605, 24.617], [2.31, 9.081, 20.886], [2.637, 7.86, 24.596], [4.396, 7.809, 22.644], [0.873, 1.308, 24.232], [8.125, 3.454, 15.227], [4.387, 6.562, 24.232], [0.592, 10.135, 12.717], [9.633, 7.857, 24.61], [1.468, 1.389, 18.618], [2.633, 5.42, 24.656], [2.62, 2.607, 24.599], [6.132, 9.222, 23.128], [0.83, 7.652, 20.522], [9.629, 0.162, 24.657], [4.382, -0.163, 22.838], [6.137, 7.858, 24.607], [7.858, 2.296, 20.607], [7.906, 7.497, 20.522], [6.132, 3.971, 23.14], [6.413, 5.59, 14.05], [4.367, 2.315, 20.576], [1.856, 3.625, 16.317], [1.068, 7.615, 17.064], [6.124, 0.162, 24.655], [4.403, 0.558, 19.164], [1.48, 9.226, 15.617], [7.876, 1.308, 24.239], [6.079, 1.145, 20.864], [9.628, 9.221, 23.13], [0.599, 9.143, 18.823], [9.635, 5.415, 24.661], [4.386, 2.558, 22.651], [9.744, 0.707, 17.529], [4.384, 5.084, 22.848], [2.511, -0.221, 19.352], [4.557, 4.613, 15.829], [6.11, 3.596, 20.999], [5.019, 6.406, 18.6], [9.62, 2.605, 24.615], [7.874, 2.555, 22.654], [2.63, 9.226, 23.124], [0.889, 3.817, 18.937], [0.878, 5.083, 22.847], [2.642, 4.985, 19.189], [9.658, 7.978, 16.562], [0.97, 2.43, 20.558], [9.607, 9.006, 20.92], [9.666, 6.386, 20.818], [2.389, 6.382, 20.427], [10.913, 2.359, 17.177], [7.9, 3.69, 19.248], [0.876, 7.808, 22.647], [7.884, 6.562, 24.239], [6.071, 7.47, 14.362], [7.886, 7.806, 22.649], [9.749, 1.156, 20.369], [5.221, 8.301, 12.815], [8.845, 8.553, 15.674], [7.611, 8.107, 15.314], [7.006, 4.427, 16.929], [2.835, 6.117, 17.352], [0.47, 10.323, 14.636], [5.596, 2.238, 14.784], [7.98, 6.2, 18.871], [2.846, 8.655, 17.942], [1.273, 6.371, 15.46], [4.62, 7.463, 15.635], [6.213, 4.064, 15.139], [6.44, 6.233, 20.878], [9.709, 3.656, 20.974], [2.632, 5.088, 15.596], [0.496, 6.449, 18.607], [8.256, 3.901, 16.508], [7.971, 9.004, 18.94], [9.428, 3.849, 17.213], [5.549, 9.11, 17.925], [2.596, 1.202, 20.857], [0.642, 1.518, 15.322], [6.21, -0.287, 19.467], [4.432, 7.708, 17.508], [9.44, 10.206, 19.1]]}, "run_times": ["melt and quench of 2 cells with the learned potential PET-MAD, 64 runs (170 atoms): 2,084 to 5,626 s each on 4 vCPUs (AMD EPYC, Intel Xeon).", "r²SCAN relaxation, 126 runs (170 atoms): 123 to 1,141 s each on 16 vCPUs (AMD EPYC, Intel Xeon).", "HSE06 single point, 4 runs (170 atoms): 560 to 1,243 s each on 16 vCPUs (Intel Xeon)."]}